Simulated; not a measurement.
{"formula": "In2O3", "space_group": "Pnma", "property": "band gap", "method": {"name": "HSE06, without phonons or spin–orbit coupling, but for the values that name the coupling", "program": "dft", "known_error": "In our tests on 31 oxides and halides of Zn, Cd, Ga, In, Ge, Sn or Sb, HSE06's gap was nearly always narrower than the measured one, by 0.55 eV on average."}, "notes": ["Coordinates of k are in the reciprocal axes of the conventional cell."], "caution": "The crystal's structure or ground state is in some doubt; see the notes after the results.", "structure": {"cell": {"a": 5.733, "b": 3.162, "c": 13.083}, "sites": [["In", "4c", 0.2022, 0.25, 0.1863], ["In", "4c", 0.2607, 0.25, 0.9465], ["O", "4c", 0.0181, 0.25, 0.4078], ["O", "4c", 0.1505, 0.25, 0.7766], ["O", "4c", 0.3802, 0.25, 0.5669]], "relaxed_in": "r²SCAN", "starting_structure": "a calculated one from the Open Quantum Materials Database"}, "values": {"band_gap_eV": 1.68, "gap_type": "indirect", "valence_top_at": "zone-boundary point k = (0, 0.5, 0)", "conduction_bottom_at": "Γ", "least_direct_gap_eV": 1.74, "least_direct_gap_at": "Γ", "band_gap_with_spin_orbit_eV": 1.68}, "measured": ["Measured on In2O3 (cubic, Ia-3): band gap 2.8 eV (direct).", "Measured on In2O3 (cubic bixbyite, Ia-3): band gap 2.9 eV.", "Measured on In2O3 (bixbyite, Ia-3): band gap 2.75 eV (indirect).", "Measured on In2O3 (bixbyite, Ia-3): band gap 2.9 eV (direct).", "Measured on In2O3 (bixbyite): optical gap 3.7 eV (onset of strong direct absorption, not the fundamental gap, optical absorption)."], "ground_state": {"method": "r²SCAN", "program": "dft", "energy_above_hull_meV_per_atom": 223, "band_gap_eV": 0.9, "magnetic_order": "none"}, "notes_on_the_results": {"notes": ["Spin–orbit coupling doesn't change the gap in r²SCAN on this structure, and so is taken not to change HSE06's.", "The remaining notes are on the crystal's structure and ground state.", "The crystal lies 223 meV per atom above another structure of this formula, a measured one (COD 2310009) in space group Ia-3."]}, "run_times": {"this_property": ["HSE06 single point with band energies (20 atoms, 72 k-points, bands at 2 k-points): 37 s on 16 vCPUs (AMD EPYC).", "r²SCAN+SOC single point with band energies (20 atoms, 64 k-points, with a search for the band edges over many further k-points): 16 s on 16 vCPUs (AMD EPYC).", "Together these used 14 vCPU-minutes.", "Of these, the runs added for a study of the band edges with spin–orbit coupling (methods run: r²SCAN+SOC) used 4.3 vCPU-minutes.", "A calculation may also rest on runs that weren't added for it."]}}